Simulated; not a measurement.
{"formula": "CdS", "space_group": "P6_3mc", "property": "relaxed structure and ground state", "method": {"name": "r²SCAN", "program": "ABINIT 10.8.3", "in_general": "The crystal is relaxed with density functional theory in ABINIT, a plane-wave PAW code, using r²SCAN, a meta-GGA functional, with spin. DFT starts from a learned potential's guess (PET-MAD or PET-OMat) where that lies near the starting structure, and from the starting structure too where the guess goes far. A few collinear magnetic orders are tried wherever a moment survives, and the relaxation keeps the starting symmetry unless such an order lowers it. All this is at 0 K, for perfectly ordered crystals, without zero-point energy, spin–orbit coupling, a Hubbard U or long-range dispersion forces. ABINIT's PAW files are the JTH set, which was made with PBE."}, "structure": {"cell": {"a": 4.167, "c": 6.766}, "sites": [["Cd", "2b", "1/3", "2/3", 0], ["S", "2b", "1/3", "2/3", 0.3771]], "relaxed_in": "r²SCAN", "starting_structure": "a measured one from the Crystallography Open Database", "before_relaxation": {"space_group": "P6_3mc", "cell": {"a": 4.15, "c": 6.737}, "sites": [["Cd", "2b", "1/3", "2/3", 0], ["S", "2b", "1/3", "2/3", 0.375]]}}, "values": {"volume_Å3_per_atom": 25.44, "density_g_per_cm3": 4.72, "formation_energy_eV_per_atom": -0.813, "band_gap_eV": 1.6, "least_direct_gap_eV": 1.6, "magnetic_order": "none"}, "measured": ["Measured at an unlisted temperature: a = 4.150 Å and c = 6.737 Å (Ulrich and Zachariasen, Zeitschrift für Kristallographie, 1925; COD 1011054). Cells that old were often given in kX units, and so may be 0.2% too short. The relaxed volume is 1.2% larger. In the measured cell, the relaxed fractional coordinates put every atom within 0.01 Å of its measured place."], "notes_on_the_results": {"notes": ["Relaxed CdS: space group P6_3mc, 4 atoms in the primitive cell, 25.44 Å³ per atom, 4.72 g/cm³", "Neighbours: Cd has 4 S at 2.55 Å [CdS₄ tetrahedron]. S has 4 Cd at 2.55 Å.", "Formation energy: −0.813 eV per atom, from hcp Cd (space group P6_3/mmc) and orthorhombic S₈ (space group Fddd).", "Magnetism: no moments survive from a start with parallel spins.", "Band gap (r²SCAN): 1.60 eV, direct, at Γ."]}, "run_times": {"this_calculation": ["ABINIT, r²SCAN single point, 2 runs (4 atoms): 40 s (245 k-points) and 51 s (75 k-points, spin-polarised, light settings) on 16 vCPUs (Intel Xeon).", "The learned potential PET-OMat, finite-difference Hessian to precondition DFT's relaxation (4 atoms): 8 s on 4 vCPUs (Intel Xeon).", "ABINIT, r²SCAN relaxation (4 atoms, 75 k-points, 3 steps): 1.7 min on 16 vCPUs (AMD EPYC).", "ABINIT, r²SCAN single point with band energies (4 atoms, 144 k-points, bands at 67 k-points): 2.6 min on 16 vCPUs (Intel Xeon).", "Together these used 94 vCPU-minutes."]}}